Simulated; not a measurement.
{"formula": "Sc2Mg3Hf2", "space_group": "Cmmm", "property": "electric field gradients and quadrupole couplings", "method": {"name": "r²SCAN", "program": "dft", "known_error": "In our tests on 74 crystals, 83 quadrupole couplings of various elements lay typically 10% from the measured ones, and within 25% four times in five, though small ones can be far off."}, "notes": ["The gradients are for atoms at rest. Vzz is the tensor's principal value of largest size. A coupling is the size of eQVzz/h, for the isotope's tabulated quadrupole moment Q (Stone, IAEA, INDC(NDS)-0833, 2021). A site's number counts its element's sites in the structure's order.", "Spin–orbit coupling is left out, which can move the gradients at and beside Hf. In our tests it moved some heavy elements' by next to nothing, and Bi's in Bi₂Se₃ by over half."], "caution": "Some of these results are doubtful; see the notes after them.", "values": {"sites": {"Sc": {"Vzz_1e21_V_per_m2": -0.76, "asymmetry": 0.15, "Vzz_axis": "along c (towards a neighbouring Sc)", "isotope": "45Sc", "quadrupole_coupling_size_MHz": 4.03, "highest_NQR_line_MHz": 0.861}, "Mg1": {"Vzz_1e21_V_per_m2": -0.67, "asymmetry": 0.99, "isotope": "25Mg", "quadrupole_coupling_size_MHz": 3.21, "highest_NQR_line_MHz": 0.852}, "Mg2": {"Vzz_1e21_V_per_m2": 0.65, "asymmetry": 0.72, "isotope": "25Mg", "quadrupole_coupling_size_MHz": 3.12, "highest_NQR_line_MHz": 0.864}, "Hf": {"Vzz_1e21_V_per_m2": 10.5, "asymmetry": 0.25, "isotope": "177Hf", "quadrupole_coupling_size_MHz": 853, "highest_NQR_line_MHz": 182}}}, "structure": {"cell": {"a": 4.93, "b": 21.323, "c": 3.114}, "sites": [["Sc", "4i", 0, 0.1523, 0], ["Mg", "2a", 0, 0, 0], ["Mg", "4j", 0, 0.4256, 0.5], ["Hf", "4j", 0, 0.2796, 0.5]], "relaxed_in": "r²SCAN", "starting_structure": "a calculated one from the Alexandria database"}, "ground_state": {"method": "r²SCAN", "program": "dft", "energy_above_hull_meV_per_atom": 62, "magnetic_order": "none"}, "notes_on_the_results": {"notes": ["At Mg1, Mg2 and Hf, a coarser mesh of k-points may change the gradient by up to a quarter, or by 0.04 × 10²¹ V/m² where it is small.", "Where the asymmetry is near 1, Vzz's sign and axis say little."]}, "run_times": {"this_property": ["r²SCAN single point with electric field gradients, 2 runs (7 atoms): 11 s (2,400 k-points) and 13 s (1,200 k-points) on 16 vCPUs (AMD EPYC)."]}}